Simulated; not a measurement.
{"formula": "Cs2NaMnF6", "space_group": "I4/mmm", "property": "band gap and magnetic moments under pressure", "method": {"name": "r²SCAN+U (U = 1.7 eV on Mn), from cells of slightly less and more volume with the shape and atoms relaxed, at 0 K", "program": "dft", "known_error": "In our tests of r²SCAN on nine mostly stiff crystals without moments, the gap's dE/d ln V was on average 1.0 eV from the measured one and its dE/dP 7 meV per GPa, though a soft crystal's error per GPa can be many times that, and those tests say nothing of a magnet's slopes."}, "notes": ["The remaining notes are on the crystal's structure and ground state.", "In our tests on five chlorides and bromides, the gap in r²SCAN with a U was up to 1.5 eV too narrow. We have tested no fluoride, whose gap may be several eV too narrow.", "r²SCAN+U can choose the wrong magnetic order, or give one to a crystal that really has none.", "With a U, an order of the d orbitals can distort a crystal far more than it really does."], "caution": "Some of these results are doubtful; see the notes after them.", "values": {"gap_slope_with_pressure_meV_per_GPa": -23.0, "gap_slope_with_log_volume_eV": 0.93, "least_direct_gap_slope_with_log_volume_eV": 0.91, "log_moment_slope_with_log_volume": 0.03, "hydrostatic_bulk_modulus_GPa": 40.4}, "structure": {"cell": {"a": 6.114, "c": 8.894}, "sites": [["Cs", "4d", 0, 0.5, 0.25], ["Na", "2a", 0, 0, 0], ["Mn", "2b", 0, 0, 0.5], ["F", "4e", 0, 0, 0.26], ["F", "8h", 0.2824, 0.2824, 0]], "relaxed_in": "r²SCAN+U (U = 1.7 eV on Mn)", "starting_structure": "a calculated one from the Materials Project"}, "ground_state": {"method": "r²SCAN+U", "program": "dft", "energy_above_hull_meV_per_atom": 0, "band_gap_eV": 1.74, "magnetic_order": "ferromagnetic", "kind_of_order_is_decided_in_this_method": false}, "notes_on_the_results": {"notes": ["With 2% less and more volume (steps of 0.02 in ln V), and the shape and atoms relaxed, in the same magnetic order, the pressure changes by +0.86 and −0.76 GPa, which is a bulk modulus of 40.4 GPa. Each 1% of volume changes a by 0.39% and c by 0.22%.", "The r²SCAN+U gap changes by −18 meV when squeezed and by +19 meV when stretched, so dE/d ln V is 0.93 eV and dE/dP is −23.0 meV per GPa.", "The least direct gap changes by −17 meV when squeezed and by +19 meV when stretched, so its dE/d ln V is 0.91 eV and its dE/dP is −22.5 meV per GPa.", "The integral of the spin density's size, which is 0.42 μB per atom, changes by −0.07% when squeezed and by +0.06% when stretched, so d ln m/d ln V is 0.03. The net moment doesn't change.", "A slope of under 1 eV in the volume is within the method's error, so even its sign is unsure.", "The remaining notes are on the crystal's structure and ground state.", "The crystal's relaxation began in space group Fm-3m with 10 atoms in the primitive cell, and didn't keep that symmetry.", "The magnetic order is undecided, since the lowest states are too close to rank with confidence.", "The gap depends on the order: in r²SCAN+U and on the same k-points, another state, with opposed spins and no net moment, has a gap that is 0.15 eV wider."]}, "run_times": {"this_property": ["r²SCAN+U relaxation in a fixed cell, 5 runs (10 atoms, 6×6×6 k-mesh, spin-polarised): from 9 s (1 step) to 21 s (4 steps) on 16 vCPUs (AMD EPYC), summing to 67 s.", "r²SCAN+U single point with band energies, 3 runs (10 atoms, 6×6×6 k-mesh, bands at 38 k-points, spin-polarised): 9 to 11 s each on 4 vCPUs (AMD EPYC), summing to 30 s.", "Together these used 20 vCPU-minutes."]}}